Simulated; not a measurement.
{"molecule": "Hf(NH2)2(NMe2)2", "what": "The cross section and rate for the ionisation of diamidobis(dimethylamido)hafnium by electrons, with its polarisability, in the gas", "formula": "C4H16HfN4", "ligands": {"NH2": "amido", "NMe2": "dimethylamido"}, "about": "Each species is calculated as one molecule in vacuum, in its lowest form found. Molecules are chosen to fill series, and some have never been made.", "series": ["The ions of M(NH2)2(NMe2)2, in the gas", "The ions of Hf(NMe2)2X2, in the gas", "The ions of Hf(NH2)2X2, in the gas", "The ions of Hf(NH2)ₙ(NMe2)2, in the gas", "The ions of Hf(NH2)₄₋ₙ(NMe2)ₙ, in the gas", "The ions of Hf(NH2)2(NMe2)ₙ, in the gas"], "method": {"structure": "The lowest form found of the neutral, a singlet, from starts that the learned potential OrbMol-v2 proposed. It was relaxed in ωB97X-D3(BJ), in PySCF.", "cross_section": "The binary-encounter-Bethe (BEB) model of Kim and Rudd (Phys. Rev. A 50, 3954), a formula with no fitted constant, on the binding and kinetic energies of Hartree–Fock orbitals from PySCF 2.15.1. Those are in def2-TZVP. The level with the largest share (87%) of the orbital that ωB97X-D3(BJ)'s ion lacks is moved to ωB97M-V's vertical ionisation energy, as is any that lies above that, and the others keep Hartree–Fock's energies, which are often too deep. The rates depend strongly on those levels, so they're rougher than the peak. It's the total over all the ions that a collision gives, but leaves out excitation followed by autoionisation. Orbitals of like energies are listed together. Atoms beyond Ne have that basis uncontracted, and SBKJC core potentials, after Huo and Kim (Chem. Phys. Lett. 319, 576). Ionisation from those cores is left out.", "on_G₀W₀'s_levels": "The same sum, on ωB97X-D3(BJ)'s orbitals in that basis, with their binding energies from PySCF's G₀W₀ (density-fitted, by analytic continuation), and with no level moved. Each estimates a band of the photoelectron spectrum, without spin–orbit coupling, though beyond about 20 eV a real band often breaks up into satellites. Levels that DFT puts deeper than 40 eV only keep DFT's energies, and are marked so. A level's make-up is Löwdin's, in the free atoms' orbitals.", "dipole_and_polarisability": "ωB97M-V without its VV10 term, in PySCF, with all electrons in x2c-TZVPPall and diffuse functions. The polarisability is the electronic part alone, from the dipole in small static fields."}, "checks_against_measurements": ["On 1 measured peak cross section of a transition metal's compound, BEB on Hartree–Fock's levels is off by 0.30 Å² (2.0%), but that is too few to judge. BEB on G₀W₀'s levels is off by 9.7%.", "The rates, and the cross sections away from the peak, aren't checked.", "On 23 measured first photoelectron bands of transition metals' compounds (mostly closed shells), G₀W₀ is off by a mean of 0.25 eV (2.6%) and at most 0.7 eV, which passes the limit of 5% that was set beforehand. Their deeper levels aren't checked.", "On 16 measured polarisabilities (of hydrides, halides, three metallocenes and OsO4), ωB97M-V is off by a mean of 0.31 Å³ (3.6%), which passes the limit of 6% that was set beforehand, as do its trends. It had no case like this one, so this counts as unchecked."], "vertical_ionisation_energy_eV": {"ωB97M-V": 7.83, "PBE0-D3(BJ)": 7.47, "r²SCAN-D4": 7.19, "B2GP-PLYP-D3(BJ)": 7.82}, "Hartree–Fock_orbitals_[binding_eV,kinetic_eV,electrons]": [[9.1, 39.8, 2, "moved to the ionisation energy"], [9.2, 39.3, 2], [10.0, 38.8, 2], [10.5, 37.0, 2], [12.2, 41.3, 4], [13.7, 36.9, 6], [14.2, 39.8, 2], [14.5, 27.4, 4], [16.1, 33.7, 4], [16.6, 28.9, 6], [16.7, 31.8, 4], [17.1, 28.0, 2], [22.2, 39.7, 4], [25.6, 36.7, 4], [29.2, 49.9, 4], [31.7, 47.0, 4], [44.1, 42.8, 6], [80.6, 33.1, 2], [306.0, 436.0, 8], [422.0, 601.9, 8]], "BEB_cross_section_Å²": {"8 eV": 0.0335, "10 eV": 0.56, "12 eV": 1.63, "15 eV": 3.85, "20 eV": 9.04, "30 eV": 16.8, "50 eV": 23.4, "70 eV": 25.0, "100 eV": 24.5, "200 eV": 19.6, "500 eV": 11.6, "1000 eV": 7.03}, "its_peak": {"eV": 76, "Å²": 25.0}, "BEB_rate_coefficient_for_Maxwellian_electrons_m³_per_s": {"kT = 2 eV": {"value": 8.9e-16, "with_the_methods'_highest_and_lowest_ionisation_energies": [8.9e-16, 1.1e-15]}, "kT = 3 eV": {"value": 5.9e-15, "with_the_methods'_highest_and_lowest_ionisation_energies": [5.9e-15, 6.8e-15]}, "kT = 5 eV": {"value": 3.5e-14, "with_the_methods'_highest_and_lowest_ionisation_energies": [3.5e-14, 3.7e-14]}, "kT = 10 eV": {"value": 1.7e-13, "with_the_methods'_highest_and_lowest_ionisation_energies": [1.7e-13, 1.8e-13]}}, "on_G₀W₀'s_levels": {"G₀W₀_levels_[binding_eV,kinetic_eV,electrons,make-up]": [[8.1, 40.9, 2, "72% N 2p"], [8.3, 40.2, 2, "67% N 2p"], [8.9, 39.9, 2, "90% N 2p"], [9.4, 37.7, 2, "82% N 2p"], [11.0, 42.9, 4, "46% N 2p"], [12.2, 44.4, 2, "69% N 2p"], [12.8, 35.0, 4, "46% C 2p, 30% H 1s"], [12.8, 38.8, 2, "54% N 2p"], [13.7, 28.0, 4, "59% C 2p, 38% H 1s"], [14.9, 34.6, 4, "47% C 2p, 29% N 2p"], [15.2, 28.7, 4, "44% C 2p, 27% H 1s"], [15.5, 31.9, 6, "43% N 2p, 28% H 1s"], [15.7, 28.0, 2, "46% C 2p, 23% H 1s"], [19.7, 40.8, 4, "32% H 1s, 22% C 2p"], [22.7, 37.9, 4, "48% C 2s, 32% H 1s"], [25.1, 50.6, 4, "61% N 2s, 30% H 1s"], [26.9, 47.6, 4, "41% N 2s, 27% C 2s"], [39.4, 42.8, 6, "96% Hf 5p"], [72.0, 33.5, 2, "96% Hf 5s", "DFT's"], [280.0, 435.5, 8, "99% C 1s", "DFT's"], [390.9, 601.4, 8, "100% N 1s", "DFT's"]], "BEB_cross_section_Å²": {"10 eV": 0.912, "12 eV": 2.38, "15 eV": 5.39, "20 eV": 11.7, "30 eV": 20.4, "50 eV": 27.4, "70 eV": 28.8, "100 eV": 27.9, "200 eV": 22.1, "500 eV": 12.9, "1000 eV": 7.81}, "its_peak": {"eV": 72, "Å²": 28.8}, "BEB_rate_coefficient_for_Maxwellian_electrons_m³_per_s": {"kT = 2 eV": 1.3e-15, "kT = 3 eV": 8.1e-15, "kT = 5 eV": 4.5e-14, "kT = 10 eV": 2.1e-13}, "agreement": "Its first level, at 8.08 eV, is 3% above ωB97M-V's vertical ionisation energy. Its peak is 15% above that on Hartree–Fock's levels, and its rate at kT = 3 eV is 37% above theirs."}, "in_ωB97M-V": {"dipole_moment_D": 0.32, "mean_polarisability_Å³": 19.6}, "atoms_in_ωB97X-D3(BJ)_Å": "Hf 0.000 0.000 0.000; N 1.443 -1.184 0.866; H 1.760 -2.078 0.515; H 2.035 -0.917 1.642; N 0.442 1.992 0.320; H -0.038 2.588 0.982; H 1.121 2.555 -0.173; C -1.082 -1.019 -2.836; N -0.055 -0.454 -1.991; C 1.138 -0.064 -2.716; H -1.965 -1.290 -2.235; H -0.734 -1.937 -3.350; H -1.411 -0.309 -3.621; H 1.612 -0.920 -3.236; H 1.898 0.344 -2.022; H 0.935 0.720 -3.473; C -2.871 0.404 0.223; N -1.816 -0.390 0.827; C -2.287 -1.283 1.861; H -2.457 1.069 -0.561; H -3.381 1.056 0.960; H -3.644 -0.225 -0.262; H -3.033 -2.005 1.472; H -2.769 -0.731 2.693; H -1.445 -1.856 2.277", "run_times": ["ωB97X-D3(BJ) relaxations of a neutral species, with its vibrations, and its single points in four functionals and with spin–orbit coupling, and its ions at that structure, its Hartree–Fock orbitals and its dipole in small fields, in PySCF (25 atoms): 1,588 s on 16 vCPUs (Intel Xeon).", "ωB97X-D3(BJ) single points of a neutral and its cation, with the neutral's Hartree–Fock orbitals and G0W0 levels, in PySCF (25 atoms): 268 s on 16 vCPUs (AMD EPYC)."]}